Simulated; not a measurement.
{"formula": "Ni2Te3O8", "space_group": "C2/c", "property": "lattice thermal conductivity", "of": {"temperature_K": 600}, "method": {"name": "the phonons' Boltzmann equation with three-phonon, four-phonon and isotope scattering but none by spins, and wave-like tunnelling between branches, on forces from r²SCAN+U", "program": "The DFT code, phono3py 4.13 and FourPhonon 1.3, with our own scripts for the force constants", "known_error": "In our test of r²SCAN near 300 K on 7 crystals with such strongly damped phonons, it was typically a factor of 1.4 from the measured value, and mostly too low. None of those was a metal or a magnet, or held hydrogen."}, "notes": ["The crystal is taken as perfectly ordered, and any mixing of its elements on one kind of site, as in a solid solution, would usually lower the conductivity, and greatly if their masses differ widely.", "The conductivity is a mean over directions, for the perfect lattice as it is at 0 K, whether or not that survives to this temperature.", "The force constants were fitted to the forces in 36 randomly displaced supercells, with Born charges found by perturbation theory with PBEsol+U, on the crystal as relaxed in that, with a U of 6.2 eV on Ni.", "The forces are those of the antiferromagnetic state that was calculated, at 0 K. Heat that the spins carry is left out, and so is their scattering of phonons. That scattering would lower the lattice's part, above all where the spins are disordered. In our test at 300 K, MnF₂, MnO and MnTe, and NiO and Fe₂O₃ with a U, came out at 0.7 to 1.4 times their measured conductivities, but Cr₂O₃ at 3.4 times.", "The strongest bonds set the cubic forces' share, which says little of a loosely held atom.", "The carriers' medians are weighted by the heat that each mode carries, and that of the free path needn't be the product of the other two. These medians follow whichever modes still carry the heat, so more scattering can raise them.", "Branches are counted from the lowest at each wavevector.", "The phonons' mesh has 270 wavevectors, and a listed mode's share of the heat is that of all its equivalent wavevectors together. The modes nearest Γ also stand for the longer waves that the mesh misses, so their shares, and those of the lowest frequencies, depend on the mesh.", "Tunnelling between branches is in the conductivity, and is left out of the shares of the heat and of the medians.", "The grains' walls are taken to scatter every phonon. The values by axis within one grain have the bulk crystal's tunnelling.", "An element's sites are numbered in the order in which the structure lists them.", "The heat capacity and the diffusivity too are the vibrations' alone.", "Wavevectors q are in the reciprocal axes of the conventional cell.", "The values leave out spin–orbit coupling.", "The remaining notes are on the crystal's structure and ground state.", "In our tests on oxides of divalent Mn or Ni, the gap in r²SCAN with a U was mostly too narrow, by up to 1.8 eV.", "r²SCAN+U can choose the wrong magnetic order, or give one to a crystal that really has none."], "caution": "Some of these results are doubtful; see the notes after them.", "values": {"conductivity_W_per_m_K": 2.0, "conductivity_by_axis_W_per_m_K": {"a": 2.0, "b": 1.8, "c": 2.3}, "principal_conductivities_W_per_m_K": [1.8, 1.8, 2.4], "isotopically_pure_conductivity_W_per_m_K": 2.0, "conductivity_in_100_nm_grains_W_per_m_K": 1.7, "conductivity_by_axis_within_one_100_nm_grain_W_per_m_K": {"a": 1.8, "b": 1.5, "c": 2.0}, "frequency_below_which_heat_is_carried_in_100_nm_grains_cm-1": {"50%": 52, "90%": 215}, "percent_of_heat_by_the_lowest_three_branches_in_100_nm_grains": 62, "lattice_thermal_diffusivity_mm2_per_s": 0.74, "isochoric_heat_capacity_MJ_per_m3_K": 2.71, "heat_carriers": {"median_free_path_nm": 15, "median_speed_km_per_s": 2.3, "median_lifetime_ps": 6.0, "percent_of_heat_capacity_that_carries_half_the_heat": 0.65}, "frequency_below_which_heat_is_carried_cm-1": {"50%": 45, "90%": 176}, "percent_of_heat_by_frequency_cm-1": {"0 to 50": 57, "50 to 100": 27, "100 to 150": 4, "150 to 200": 3, "200 to 250": 2, "250 to 300": 1, "300 to 350": 1, "over 350": 5}, "percent_of_heat_by_branch": {"1": 25, "2": 25, "3": 20, "4": 5, "5": 6, "6": 2, "7 to 78": 18}, "modes_that_carry_the_most_heat": [{"branch": 3, "at": "q = (0, 0, 1/5)", "equivalent_wavevectors": 2, "frequency_cm-1": 27, "speed_km_per_s": 4.5, "lifetime_ps": 19, "percent_of_heat": 2.9}, {"branch": 2, "at": "q = (0, 1/9, 1/5)", "equivalent_wavevectors": 4, "frequency_cm-1": 27, "speed_km_per_s": 2.8, "lifetime_ps": 22, "percent_of_heat": 2.8}, {"branch": 1, "at": "q = (0, 1/9, 1/5)", "equivalent_wavevectors": 4, "frequency_cm-1": 22, "speed_km_per_s": 2.6, "lifetime_ps": 24, "percent_of_heat": 2.6}, {"branch": 3, "at": "q = (0, 1/9, 0)", "equivalent_wavevectors": 2, "frequency_cm-1": 32, "speed_km_per_s": 4.2, "lifetime_ps": 14, "percent_of_heat": 2.5}, {"branch": 2, "at": "q = (0, 0, 1/5)", "equivalent_wavevectors": 2, "frequency_cm-1": 17, "speed_km_per_s": 2.9, "lifetime_ps": 38, "percent_of_heat": 2.3}, {"branch": 1, "at": "q = (0, 1/9, 0)", "equivalent_wavevectors": 2, "frequency_cm-1": 14, "speed_km_per_s": 2.1, "lifetime_ps": 52, "percent_of_heat": 2.3}, {"branch": 2, "at": "q = (1/3, 1/9, 0)", "equivalent_wavevectors": 4, "frequency_cm-1": 31, "speed_km_per_s": 2.6, "lifetime_ps": 14, "percent_of_heat": 1.9}, {"branch": 2, "at": "q = (1/3, 0, 0)", "equivalent_wavevectors": 2, "frequency_cm-1": 25, "speed_km_per_s": 2.9, "lifetime_ps": 16, "percent_of_heat": 1.8}], "heat_capacity_weighted_anharmonic_linewidth_percent_of_frequency": 5.0, "cubic_forces_at_classical_thermal_displacements_percent_of_harmonic": 21, "four_phonon_percent_of_heat_carrying_phonons_scattering": 12, "tunnelling_percent_of_conductivity": 26}, "structure": {"cell": {"a": 12.466, "b": 5.219, "c": 11.499, "beta": 98.56}, "sites": [["Ni", "8f", 0.2351, 0.1796, 0.3559], ["Te", "4e", 0, 0.8221, 0.25], ["Te", "8f", 0.1353, 0.1835, 0.0572], ["O", "8f", 0.0815, 0.0515, 0.3539], ["O", "8f", 0.113, 0.1468, 0.6322], ["O", "8f", 0.2014, 0.3447, 0.1966], ["O", "8f", 0.2343, 0.4911, 0.974]], "relaxed_in": "r²SCAN+U (U = 2.4 eV on Ni)", "starting_structure": "a calculated one from the Materials Project"}, "ground_state": {"method": "r²SCAN+U", "program": "dft", "energy_above_hull_meV_per_atom": 0, "magnetic_order": "antiferromagnetic"}, "notes_on_the_results": {"notes": ["The direction of the lowest principal value lies 28° from the normal to b and c.", "The conductivity would be 10% higher without four-phonon scattering, and unchanged in the relaxation-time approximation.", "Our own correction for the longest sound waves, which phono3py's mesh samples poorly, gives 11% of the conductivity.", "Tunnelling isn't calculated again for the mean values without four-phonon scattering, with one isotope of each element and in grains, but is held at 0.53 W/(m K).", "By the fitted force constants, the lowest optical mode at Γ is 67 cm⁻¹, moving the atoms mostly along b, with 68% of its kinetic energy on Te (35% on Te1 and 33% on Te2), 17% on O and 15% on Ni; and the lowest mode of the waves that double the cell, at q = (0, 0, 1/2), is 34 cm⁻¹, moving the atoms mostly along b, with 62% of its kinetic energy on Te (40% on Te2 and 23% on Te1), 20% on O and 18% on Ni. Under 40 cm⁻¹ the fit can be off by tens of cm⁻¹, and can hide a weak instability.", "At 600 K its phonons are strongly damped. Heat then also shifts their frequencies, which is left out, and can change the value by a third or more.", "A separate calculation of its harmonic spectrum, by frozen waves, found no imaginary mode at its own wavevectors."]}, "run_times": {"this_property": ["Drawing of randomly displaced supercells: 5 s on 4 vCPUs (AMD EPYC).", "r²SCAN+U single point, 25 runs (spin-polarised): from 49 s (208 atoms, 1 k-point) to 17 min (260 atoms, 4 k-points) on 16 vCPUs, summing to 87 min.", "r²SCAN+U single point, 6 runs (156 atoms, 1 k-point, spin-polarised): 95 s to 11 min each on 4 vCPUs, summing to 23 min.", "r²SCAN+U single point, 9 runs (spin-polarised): from 5 s (208 atoms, 1 k-point) to 9 s (260 atoms, 2 k-points) on one H100 GPU, summing to 52 s.", "PBEsol+U single point, 2 runs (52 atoms, spin-polarised): 29 s (12 k-points) and 1.8 min (60 k-points) on 4 vCPUs.", "PBEsol+U relaxation (52 atoms, 12 k-points, spin-polarised, 8 steps): 69 s on 4 vCPUs (AMD EPYC 9R45).", "PBEsol+U single point with band energies, 2 runs (52 atoms, 60 k-points, spin-polarised): 65 s (bands at 39 k-points) and 2.9 min (bands at 62 k-points) on 16 vCPUs.", "PBEsol+U single point with band energies (52 atoms, 60 k-points, bands at 11 k-points, spin-polarised): 4 s on one H100 GPU.", "PBEsol+U DFPT permittivity and Born charges with their ground state (52 atoms, 12 k-points, 144-point k-mesh for the field's response in a reduced basis, spin-polarised): 20 min on one H100 GPU.", "phono3py and FourPhonon, phonon Boltzmann transport with three-phonon scattering and randomly sampled four-phonon processes, after a fit of force constants to given forces (26 atoms, 270 three-phonon q-points): 9.4 min on 16 vCPUs (AMD EPYC).", "Together these used 28 vCPU-hours and 21 min of an H100."]}}